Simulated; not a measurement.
{"formula": "Hf2Mn3Al", "space_group": "P6_3/mmc", "property": "optical response and colour of a metal", "method": {"name": "r²SCAN", "program": "dft", "known_error": "In our tests on 21 metals, its reflectance near 633 nm missed the measured one by 4 percentage points in the median, but by 19 to 28 in copper, TiN and AuAl₂, and in an earlier test by 38 in VN."}, "notes": ["The spectrum is that of independent particles, without local fields or spin–orbit coupling. The free electrons' damping isn't calculated, but taken as 0.1 eV. The transitions between bands are smeared by 0.1 eV, and their lifetimes, which would smooth peaks and dips, are left out.", "A reflectance is a flat surface's at normal incidence, and the colour is that of its mirror reflection in daylight. They and ε are means over polarisations. The film is free-standing and has that mean ε, and the sunlight is AM1.5G. The sphere is far smaller than the wavelength, and a value for a range is a mean over photon energy.", "These are the figures of the magnetic order that is given, and can change much with that order. The plasma energy and colour can be far off if the moments are false. Its magnetic order, with its orbitals, has less symmetry than the structure, and so adds to any difference between polarisations. Domains, or warmth, would average that part out.", "The lowest plasmon is taken as the first energy at which ε₁ rises through zero with an ε₂ under 2, or under 5 if that zero is sharp. The strongest peak of energy loss can lie far higher. Over 8 eV ε₁ often grazes zero, so the plasmon can be many eV wide, and another zero could have counted. Its energy hasn't been tested against measurement.", "The remaining notes are on the crystal's structure and ground state.", "r²SCAN can give a metal moments that are too large, or that the real one lacks, and can choose the wrong order.", "r²SCAN's large moments on Mn made several metals' volumes over 5% too large in our tests."], "caution": "The crystal's structure or ground state is in some doubt; see the notes after the results.", "structure": {"cell": {"a": 5.18, "c": 8.391}, "sites": [["Hf", "4f", "1/3", "2/3", 0.067], ["Mn", "6h", 0.8281, 0.6562, 0.25], ["Al", "2a", 0, 0, 0]], "relaxed_in": "r²SCAN", "starting_structure": "a calculated one from the Open Quantum Materials Database"}, "values": {"unscreened_plasma_energy_of_free_electrons_eV": 2.02, "polarisation_of_plasmon_and_onset": "none, as they are those of the mean ε", "lowest_plasmon_eV": 17.41, "interband_onset_eV": null, "reflectance_percent": {"450 nm": 54, "550 nm": 54, "633 nm": 56, "650 nm": 56}, "permittivity_at_633_nm": {"ε1": 0.43, "ε2": 24}, "interband_ε2": {"0.5 eV": 58, "0.75 eV": 47, "1 eV": 40, "1.25 eV": 33, "1.5 eV": 28, "2 eV": 23, "3 eV": 14, "5 eV": 7.8}, "colour_CIELAB": {"L*": 79, "a*": 1, "b*": 1, "C*": 2}, "sunlight_absorbed_by_an_opaque_piece_percent": 43, "daylight_through_a_10_nm_film_percent": 22, "width_of_hyperbolic_range_eV": null, "absorption_of_a_small_sphere_in_water_um2_per_um3": {"400 to 700 nm": 15, "700 to 1350 nm": 4.4}, "mean_interband_ε2_from_800_to_2500_nm": 40}, "ground_state": {"method": "r²SCAN", "program": "dft", "energy_above_hull_meV_per_atom": 2, "magnetic_order": "antiferromagnetic"}, "notes_on_the_results": {"notes": ["The mean ε₁ first rises through zero at 0.17 eV, but with an ε₂ of 171 that is too damped to count as a plasmon. The lowest zero that is sharp, or has little loss, is the plasmon at 17.41 eV.", "The mean ε₂ of the transitions between bands is already over 1 at 0.3 eV, the lowest energy that is looked at, so no onset is given. A clear window, in which it stays under 1 just above the plasmon, is looked for only where the plasmon lies under 5 eV.", "At 633 nm, by axis, ε is 1.5 + 24i across c and −1.7 + 23i along c. Depending on the polarisation, the reflectance runs from 50 to 60%, a contrast of 10 points.", "The absorption of a small sphere of it in water has no strong, clear peak between 0.5 and 5 eV, but rises to 62 μm² per μm³ by 5 eV. The sphere's plasmon needs ε₁ near −3.5 and a small ε₂.", "From 6.24 eV to 7.11 eV, ε₁ is negative for one polarisation and positive for another, and that is the widest of several such stretches. But to count as hyperbolic it has to be larger in size than ε₂ in both, and no such range is 0.05 eV wide. Within that stretch it comes nearest at 6.71 eV, where ε is −0.10 + 5.2i across c and 0.53 + 4.9i along c.", "The order of its spins splits polarisations that the structure makes alike, so its contrast between polarisations and any hyperbolic range may owe something to that order, and aren't given as values.", "The remaining notes are on the crystal's structure and ground state.", "A non-collinear magnetic order, of which none was calculated, is likely to be lower.", "In its magnetic order, a distortion strains the crystal by up to 1.9% and shifts atoms by up to 0.03 Å, which is averaged out in the structure that is given."]}, "run_times": {"this_property": ["r²SCAN single point with independent-particle optics (12 atoms, 500 k-points, 210 bands, k·p interpolation between the k-points, spin-polarised): 4.0 min on 16 vCPUs (AMD EPYC)."]}}